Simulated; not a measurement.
{"formula": "C18H14ClN3", "space_group": "P-1", "property": "electric field gradients and quadrupole couplings", "method": {"name": "r²SCAN+rVV10", "program": "dft", "known_error": "In our tests on 74 crystals, 83 quadrupole couplings of various elements lay typically 10% from the measured ones, and within 25% four times in five, though small ones can be far off."}, "notes": ["The gradients are for atoms at rest. Vzz is the tensor's principal value of largest size. A coupling is the size of eQVzz/h, for the isotope's tabulated quadrupole moment Q (Stone, IAEA, INDC(NDS)-0833, 2021). A site's number counts its element's sites in the structure's order.", "Our tests had no ²H, and no ¹⁴N in a molecule. Where water or a CH₃, NH₃ or NH₄ group turns, a measured coupling is an average, and can be far smaller.", "The remaining notes are on the crystal's structure and ground state.", "In a crystal of molecules, the gap in r²SCAN+rVV10 was typically 35 to 45% narrower than by G₀W₀ in our tests."], "caution": "Some of these results are doubtful; see the notes after them.", "values": {"sites": {"C1": {"Vzz_1e21_V_per_m2": 0.84, "asymmetry": 0.3}, "C2": {"Vzz_1e21_V_per_m2": -2.38, "asymmetry": 0.58}, "C3": {"Vzz_1e21_V_per_m2": 2.86, "asymmetry": 0.16}, "C4": {"Vzz_1e21_V_per_m2": 1.35, "asymmetry": 0.11}, "C5": {"Vzz_1e21_V_per_m2": 3.83, "asymmetry": 0.06}, "C6": {"Vzz_1e21_V_per_m2": -2.26, "asymmetry": 0.1}, "C7": {"Vzz_1e21_V_per_m2": 1.8, "asymmetry": 0.4}, "C8": {"Vzz_1e21_V_per_m2": 1.57, "asymmetry": 0.16}, "C9": {"Vzz_1e21_V_per_m2": 3.19, "asymmetry": 0.04}, "C10": {"Vzz_1e21_V_per_m2": 2.12, "asymmetry": 0.84}, "C11": {"Vzz_1e21_V_per_m2": 2.0, "asymmetry": 0.17}, "C12": {"Vzz_1e21_V_per_m2": 3.72, "asymmetry": 0.8}, "C13": {"Vzz_1e21_V_per_m2": 3.08, "asymmetry": 0.69}, "C14": {"Vzz_1e21_V_per_m2": -2.18, "asymmetry": 0.09}, "C15": {"Vzz_1e21_V_per_m2": 0.51, "asymmetry": 0.5}, "C16": {"Vzz_1e21_V_per_m2": -2.43, "asymmetry": 0.15}, "C17": {"Vzz_1e21_V_per_m2": 1.74, "asymmetry": 0.16}, "C18": {"Vzz_1e21_V_per_m2": 2.08, "asymmetry": 0.12}, "H1": {"Vzz_1e21_V_per_m2": 2.86, "asymmetry": 0.06, "isotope": "2H", "quadrupole_coupling_size_MHz": 0.197, "highest_NQR_line_MHz": 0.151}, "H2": {"Vzz_1e21_V_per_m2": 2.79, "asymmetry": 0.04, "isotope": "2H", "quadrupole_coupling_size_MHz": 0.193, "highest_NQR_line_MHz": 0.146}, "H3": {"Vzz_1e21_V_per_m2": 2.81, "asymmetry": 0.04, "isotope": "2H", "quadrupole_coupling_size_MHz": 0.194, "highest_NQR_line_MHz": 0.148}, "H4": {"Vzz_1e21_V_per_m2": 2.85, "asymmetry": 0.04, "isotope": "2H", "quadrupole_coupling_size_MHz": 0.197, "highest_NQR_line_MHz": 0.15}, "H5": {"Vzz_1e21_V_per_m2": 2.69, "asymmetry": 0.03, "isotope": "2H", "quadrupole_coupling_size_MHz": 0.186, "highest_NQR_line_MHz": 0.141}, "H6": {"Vzz_1e21_V_per_m2": 3.01, "asymmetry": 0.08, "isotope": "2H", "quadrupole_coupling_size_MHz": 0.208, "highest_NQR_line_MHz": 0.16}, "H7": {"Vzz_1e21_V_per_m2": 2.93, "asymmetry": 0.09, "isotope": "2H", "quadrupole_coupling_size_MHz": 0.203, "highest_NQR_line_MHz": 0.157}, "H8": {"Vzz_1e21_V_per_m2": 2.93, "asymmetry": 0.07, "isotope": "2H", "quadrupole_coupling_size_MHz": 0.203, "highest_NQR_line_MHz": 0.156}, "H9": {"Vzz_1e21_V_per_m2": 2.99, "asymmetry": 0.08, "isotope": "2H", "quadrupole_coupling_size_MHz": 0.206, "highest_NQR_line_MHz": 0.159}, "H10": {"Vzz_1e21_V_per_m2": 2.81, "asymmetry": 0.06, "isotope": "2H", "quadrupole_coupling_size_MHz": 0.194, "highest_NQR_line_MHz": 0.149}, "H11": {"Vzz_1e21_V_per_m2": 3.03, "asymmetry": 0.09, "isotope": "2H", "quadrupole_coupling_size_MHz": 0.209, "highest_NQR_line_MHz": 0.162}, "H12": {"Vzz_1e21_V_per_m2": 2.98, "asymmetry": 0.07, "isotope": "2H", "quadrupole_coupling_size_MHz": 0.206, "highest_NQR_line_MHz": 0.158}, "H13": {"Vzz_1e21_V_per_m2": 2.76, "asymmetry": 0.07, "isotope": "2H", "quadrupole_coupling_size_MHz": 0.191, "highest_NQR_line_MHz": 0.147}, "H14": {"Vzz_1e21_V_per_m2": 2.93, "asymmetry": 0.19, "isotope": "2H", "quadrupole_coupling_size_MHz": 0.202, "highest_NQR_line_MHz": 0.161}, "N1": {"Vzz_1e21_V_per_m2": -7.33, "asymmetry": 0.14, "isotope": "14N", "quadrupole_coupling_size_MHz": 3.62, "highest_NQR_line_MHz": 2.85}, "N2": {"Vzz_1e21_V_per_m2": -9.02, "asymmetry": 0.25, "isotope": "14N", "quadrupole_coupling_size_MHz": 4.46, "highest_NQR_line_MHz": 3.62}, "N3": {"Vzz_1e21_V_per_m2": -6.52, "asymmetry": 0.35, "isotope": "14N", "quadrupole_coupling_size_MHz": 3.22, "highest_NQR_line_MHz": 2.7}, "Cl": {"Vzz_1e21_V_per_m2": 33.7, "asymmetry": 0.07, "Vzz_axis": "towards a neighbouring C", "isotope": "35Cl", "quadrupole_coupling_size_MHz": 66.6, "highest_NQR_line_MHz": 33.3}}}, "structure": {"cell": {"a": 9.293, "b": 9, "c": 9.41, "alpha": 90.49, "beta": 108.14, "gamma": 100.33}, "sites": [["C", "2i", 0.0065, 0.3109, 0.0829], ["C", "2i", 0.108, 0.8159, 0.8937], ["C", "2i", 0.1175, 0.9123, 0.23], ["C", "2i", 0.1419, 0.8584, 0.7658], ["C", "2i", 0.1501, 0.8896, 0.3817], ["C", "2i", 0.2273, 0.8939, 0.1633], ["C", "2i", 0.2337, 0.4142, 0.7907], ["C", "2i", 0.2573, 0.991, 0.803], ["C", "2i", 0.2893, 0.8488, 0.4593], ["C", "2i", 0.2945, 0.0276, 0.9549], ["C", "2i", 0.2953, 0.5219, 0.9109], ["C", "2i", 0.2926, 0.4252, 0.6702], ["C", "2i", 0.3899, 0.8303, 0.3808], ["C", "2i", 0.3981, 0.156, 0.0455], ["C", "2i", 0.4073, 0.2206, 0.1832], ["C", "2i", 0.4138, 0.6386, 0.9065], ["C", "2i", 0.4113, 0.5392, 0.6642], ["C", "2i", 0.4739, 0.6488, 0.7845], ["H", "2i", 0.0114, 0.9461, 0.1657], ["H", "2i", 0.0427, 0.6304, 1.0166], ["H", "2i", 0.0474, 0.3921, 0.1802], ["H", "2i", 0.0672, 0.9047, 0.4374], ["H", "2i", 0.1069, 0.272, 0.0689], ["H", "2i", 0.0872, 0.7976, 0.6576], ["H", "2i", 0.1425, 0.3205, 0.7903], ["H", "2i", 0.2537, 0.513, 1.0065], ["H", "2i", 0.3058, 0.0567, 0.7278], ["H", "2i", 0.3205, 0.8305, 0.5777], ["H", "2i", 0.3355, 0.1811, 0.251], ["H", "2i", 0.4523, 0.5448, 0.5684], ["H", "2i", 0.4994, 0.7968, 0.4364], ["H", "2i", 0.4652, 0.7894, 0.0985], ["N", "2i", 0.2016, 0.9196, 0.0094], ["N", "2i", 0.3602, 0.8517, 0.235], ["N", "2i", 0.494, 0.7579, 0.0076], ["Cl", "2i", 0.2127, 0.2879, 0.5194]], "relaxed_in": "r²SCAN+rVV10", "starting_structure": "a measured one from the Crystallography Open Database"}, "ground_state": {"method": "r²SCAN+rVV10", "program": "dft", "energy_above_hull_meV_per_atom": 230, "magnetic_order": "none"}, "notes_on_the_results": {"notes": ["By Löwdin's projections, Cl's p orbital along the axis of Vzz holds 1.30 electrons, and the two across it 1.94 each on average. These counts move charge from anions to cations, so they compare only between sites with like neighbours, and to about 0.03 electron. In our tests such counts followed large changes of a gradient, but not always those of about 10%.", "Where the asymmetry is near 1, Vzz's sign and axis say little."]}, "run_times": {"this_property": ["r²SCAN+rVV10 single point with electric field gradients (72 atoms, 60 k-points): 57 s on 16 vCPUs (Intel Xeon).", "r²SCAN+rVV10 single point (72 atoms, 60 k-points): 34 s on 16 vCPUs (AMD EPYC).", "Together these used 24 vCPU-minutes."]}}